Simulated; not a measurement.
{"property": "migration barrier of a dopant or an impurity", "host": "GaAs", "host_structure": "zinc-blende", "guest": "Be", "defect": "interstitial Be", "charge": 2, "unpaired_electrons": 0, "choice_of_charge": "Only this charge was tried. It needn't be the stable one at a given Fermi level.", "definition": "The highest point of the lowest path that was found on which the guest can travel without end in at least one direction, counted from the defect's lowest form (a form is a relaxed local minimum), at a fixed charge and spin. As for diffusion in equilibrium, the path needn't pass through that form, though a guest that starts there has to get out of it first. The guest may take a host atom's site while that atom stays beside it (within 3.3 Å for the lowest form, unless the path has a lower one, and about 4.7 Å on the way, or 0.3 Å more in the larger cell). It leaves out the energy to form the defect, and any trapping at others.", "method": "Plane-wave PAW DFT in our DFT code, on the host's r²SCAN lattice, with the supercell fixed and all atoms free. Forms were relaxed from many starts and joined by climbing-image elastic bands, in r²SCAN at 420 eV, in 64 sites with 2×2×2 k-points. The search then went on from its low forms and hops in 216 sites with one mean-value k-point. In all it took 40 relaxations and 12 bands in r²SCAN. r²SCAN's barrier is from single points on the deciding structures, at 520 eV with 2×2×2 k-points. HSE06's adds to each of those the change from r²SCAN to HSE06 in the 64-site cell, where both relaxed the forms and the bands. HSE06 had no search of its own. The barrier has no spin polarisation. Single points at 420 eV, with the searches' k-points, then tested the lowest form and the highest saddle against r²SCAN's triplet and, if that lay under 2.5 eV above, against a start with opposite spins. Warnings about magnetism can come from those. A charged cell has a uniform background, and no correction, which would nearly cancel in a barrier. There is no zero-point, thermal, spin–orbit or added dispersion term.", "known_errors": "Against measured barriers of interstitials, r²SCAN missed 13 in covalent semiconductors, mostly silicon, by 0.11 eV on average (at worst 0.75 too low); 5 of H, Li and He in TiO₂, SnO₂ and In₂O₃ by 0.42 eV on average (at worst 1.15 too low); and 10 loosely measured ones, most in nitrides, by 0.43 eV on average (at worst 1.15 too low). HSE06 did about as well. None was of a halogen or in HfO₂, ZrO₂ or Al₂O₃, and a measured barrier can include trapping or be along a harder direction. The search can miss a lower form or path. A second one, with other random starts and twice the effort, moved 3 of 97 barriers by over 0.1 eV. VASP, on the same structures, came within 0.02 eV of 18 r²SCAN barriers of closed-shell defects in hosts with a gap, on average, and 0.11 at worst.", "migration_barrier_eV": {"r2SCAN": 0.73, "HSE06": 0.74}, "r2SCAN_barrier_is_for_travel": "in all three dimensions", "directions": {"about": "These are r²SCAN's as relaxed, and those by extent count from form A. Directions and planes are in the conventional cell, and stand for their equivalents, which together may span more dimensions than one path does. All but the lowest had a lighter search, and so are upper bounds.", "r2SCAN_barriers_by_extent_of_travel_eV": {"in all three dimensions": 0.73}}, "path": {"about": "Structures and energies here are r²SCAN's as relaxed, before the final single points, and energies count from form A. A letter stands for all of a form's copies by symmetry, and a hop may be taken either way. Up to five of the lowest forms are listed, with those on the path. Other atoms than those named may lie well off their sites.", "forms": {"A": {"r2SCAN_energy_eV": 0.0, "is": "Be between the sites. Nearest to the guest are 4 As at 2.40 to 2.43 Å and 6 Ga at 2.91 to 2.94 Å."}, "B": {"r2SCAN_energy_eV": 0.73, "is": "Be between the sites. Nearest to the guest are 1 Ga at 2.24 Å, 3 As at 2.42 to 2.43 Å and 1 Ga at 2.79 Å."}, "C": {"r2SCAN_energy_eV": 1.1, "is": "Be on a site of Ga, with a displaced Ga atom 2.8 Å from it. Nearest to the guest are 4 As at 2.26 to 2.42 Å and 1 Ga at 2.78 Å."}}, "hops": [{"hop": 1, "between": ["A", "A"], "largest_moves": "Be by 4.0 Å", "r2SCAN_energies_along_it_eV": [0.0, 0.06, 0.14, 0.4, 0.71, 0.73, 0.55, 0.14, 0.06, 0.0], "is_the_highest": true}], "a_sequence_of_hops_that_repeats": [1], "at_the_highest_saddle": "Nearest to the guest are 1 Ga at 2.26 Å, 3 As at 2.39 to 2.59 Å and 2 Ga at 2.71 to 2.73 Å."}, "r2SCAN_as_relaxed_by_sites_in_the_supercell_eV": {"64": 0.7, "216": 0.73, "64, for the larger cell's form and saddle": 0.7}, "structures": {"about": "The cells are the host's r²SCAN ones. The atoms are those within 4.5 Å of the guest, in Å from it, as r²SCAN relaxed them. The saddle needn't lie beside the lowest form.", "space_group": "F-43m (216)", "conventional_cell_ang": [[5.667, 0.0, 0.0], [0.0, 5.667, 0.0], [0.0, 0.0, 5.667]], "supercell_ang": [[0.0, 0.0, 17.001], [17.001, 0.0, 0.0], [0.0, 17.001, 0.0]], "lowest_form": ["Be 0.00 0.00 0.00", "As 1.38 -1.40 -1.38", "As -1.40 1.39 -1.37", "As 1.38 1.39 1.41", "As -1.40 -1.40 1.41", "Ga -0.02 0.00 -2.91", "Ga 2.92 -0.01 0.02", "Ga -0.01 2.92 0.02", "Ga -0.01 -2.93 0.02", "Ga -2.94 -0.01 0.02", "Ga -0.01 -0.01 2.94"], "highest_saddle": ["Be 0.00 0.00 0.00", "Ga 1.22 -1.47 1.21", "As -0.38 0.18 2.35", "As 2.35 0.18 -0.39", "As -0.39 -2.53 -0.39", "Ga -1.91 1.67 0.95", "Ga 0.96 1.68 -1.92", "Ga -1.89 -1.16 -1.89", "As -0.43 3.06 -0.44", "As -3.30 0.22 -0.44", "As -0.43 0.22 -3.31", "Ga 1.03 1.65 3.81", "Ga 3.82 1.65 1.02", "Ga -1.86 -1.25 3.81", "Ga 3.81 -1.24 -1.87"]}, "warnings_in_any_run_including_those_set_aside": {"cutoff_below_recommended": "The cutoff of 420 eV is below the recommended 500 eV.", "neb_end_point": "The last end point is at least 0.539 eV higher than another geometry on the same side of the energy maximum, so the barrier from this end point is underestimated.", "lost_moment": "An atom or the cell lost its initial magnetic moment."}, "run_times": ["a first look at one charge, with several r²SCAN relaxations side by side, in our DFT code (65 atoms): 544 s on 16 vCPUs (AMD EPYC).", "a stretch of the search, which is many r²SCAN relaxations and elastic bands, in our DFT code (65 atoms): 5,106 s on 16 vCPUs (AMD EPYC).", "r²SCAN single point, in our DFT code, 2 runs (65 atoms): 68 to 73 s each on 16 vCPUs (AMD EPYC).", "a stretch of the search, which is many r²SCAN relaxations and elastic bands, in our DFT code (217 atoms): 2,712 s on 32 vCPUs (AMD EPYC).", "r²SCAN single point, at the higher cutoff and on the finer mesh, in our DFT code, 2 runs (217 atoms): 571 to 634 s each on 16 vCPUs (AMD EPYC).", "relaxations in r²SCAN and then in HSE06, in our DFT code (65 atoms): 277 s on 16 vCPUs (AMD EPYC).", "elastic bands in r²SCAN and then in HSE06, with their ends' relaxations, in our DFT code (65 atoms): 2,018 s on 16 vCPUs (AMD EPYC).", "HSE06 single point, in our DFT code (65 atoms): 259 s on 16 vCPUs (AMD EPYC).", "r²SCAN single points that test a closed shell against spin-polarised states, in our DFT code (217 atoms): 808 s on 32 vCPUs (AMD EPYC).", "r²SCAN and HSE06 single points that test a closed shell against spin-polarised states, in our DFT code, 2 runs (65 atoms): 1,571 to 1,836 s each on 16 vCPUs (AMD EPYC)."]}